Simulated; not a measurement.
{"formula": "SrHfS3", "space_group": "Pnma", "property": "lattice thermal conductivity", "of": {"temperature_K": 600}, "method": {"name": "the phonons' Boltzmann equation with three-phonon, four-phonon and isotope scattering, and wave-like tunnelling between branches, on forces from r²SCAN", "program": "The DFT code, phono3py 4.13 and FourPhonon 1.3, with our own scripts for the force constants", "known_error": "In our test of r²SCAN near 300 K on 7 crystals with such strongly damped phonons, it was typically a factor of 1.4 from the measured value, and mostly too low."}, "notes": ["The crystal is taken as perfectly ordered, and any mixing of its elements on one kind of site, as in a solid solution, would usually lower the conductivity, and greatly if their masses differ widely.", "The conductivity is a mean over directions, for the perfect lattice as it is at 0 K, whether or not that survives to this temperature.", "The force constants were fitted to the forces in 70 randomly displaced supercells, with Born charges found by perturbation theory with r²SCAN.", "The strongest bonds set the cubic forces' share, which says little of a loosely held atom.", "The carriers' medians are weighted by the heat that each mode carries, and that of the free path needn't be the product of the other two. These medians follow whichever modes still carry the heat, so more scattering can raise them.", "Branches are counted from the lowest at each wavevector.", "The phonons' mesh has 315 wavevectors, and a listed mode's share of the heat is that of all its equivalent wavevectors together. The modes nearest Γ also stand for the longer waves that the mesh misses, so their shares, and those of the lowest frequencies, depend on the mesh. The four-phonon rates are sampled at random, so the lifetime and share of a mode that is scattered mostly that way can be far off.", "Tunnelling between branches is in the conductivity, and is left out of the shares of the heat and of the medians.", "The grains' walls are taken to scatter every phonon. The values by axis within one grain have the bulk crystal's tunnelling.", "An element's sites are numbered in the order in which the structure lists them.", "Wavevectors q are in the reciprocal axes of the conventional cell.", "The values leave out spin–orbit coupling.", "The remaining notes are on the crystal's structure and ground state.", "The gap in r²SCAN is typically 20 to 30% too narrow, by our tests.", "With spin–orbit coupling a gap in r²SCAN is usually too narrow, so it needn't be nearer the real one than the gap without."], "caution": "Some of these results are doubtful; see the notes after them.", "values": {"conductivity_W_per_m_K": 1.2, "conductivity_by_axis_W_per_m_K": {"a": 1.3, "b": 1.2, "c": 1.1}, "isotopically_pure_conductivity_W_per_m_K": 1.2, "conductivity_in_100_nm_grains_W_per_m_K": 1.0, "conductivity_by_axis_within_one_100_nm_grain_W_per_m_K": {"a": 1.1, "b": 1.1, "c": 0.93}, "frequency_below_which_heat_is_carried_in_100_nm_grains_cm-1": {"50%": 49, "90%": 129}, "percent_of_heat_by_the_lowest_three_branches_in_100_nm_grains": 55, "lattice_thermal_diffusivity_mm2_per_s": 0.7, "isochoric_heat_capacity_MJ_per_m3_K": 1.74, "heat_carriers": {"median_free_path_nm": 12, "median_speed_km_per_s": 2.3, "median_lifetime_ps": 5.3, "percent_of_heat_capacity_that_carries_half_the_heat": 0.64}, "frequency_below_which_heat_is_carried_cm-1": {"50%": 44, "90%": 120}, "percent_of_heat_by_frequency_cm-1": {"0 to 20": 9, "20 to 40": 36, "40 to 60": 25, "60 to 80": 6, "80 to 100": 6, "100 to 120": 8, "120 to 140": 3, "140 to 160": 2, "over 160": 5}, "percent_of_heat_by_branch": {"1": 22, "2": 19, "3": 21, "4": 7, "5": 2, "6": 1, "7 to 60": 27}, "modes_that_carry_the_most_heat": [{"branch": 3, "at": "q = (1/7, 0, 0)", "equivalent_wavevectors": 2, "frequency_cm-1": 36, "speed_km_per_s": 5.1, "lifetime_ps": 15, "percent_of_heat": 4.9}, {"branch": 3, "at": "q = (0, 0, 1/9)", "equivalent_wavevectors": 2, "frequency_cm-1": 25, "speed_km_per_s": 4.4, "lifetime_ps": 24, "percent_of_heat": 4.2}, {"branch": 3, "at": "q = (0, 1/5, 0)", "equivalent_wavevectors": 2, "frequency_cm-1": 37, "speed_km_per_s": 5.2, "lifetime_ps": 9.9, "percent_of_heat": 3.4}, {"branch": 3, "at": "q = (0, 1/5, 1/9)", "equivalent_wavevectors": 4, "frequency_cm-1": 43, "speed_km_per_s": 4.7, "lifetime_ps": 7.5, "percent_of_heat": 3.3}, {"branch": 4, "at": "q = (1/7, 1/5, 0)", "equivalent_wavevectors": 4, "frequency_cm-1": 50, "speed_km_per_s": 4.8, "lifetime_ps": 6.6, "percent_of_heat": 3.1}, {"branch": 3, "at": "q = (1/7, 0, 1/9)", "equivalent_wavevectors": 4, "frequency_cm-1": 45, "speed_km_per_s": 4.8, "lifetime_ps": 5.3, "percent_of_heat": 2.5}, {"branch": 1, "at": "q = (1/7, 0, 0)", "equivalent_wavevectors": 2, "frequency_cm-1": 20, "speed_km_per_s": 2.8, "lifetime_ps": 23, "percent_of_heat": 2.2}, {"branch": 1, "at": "q = (1/7, 0, 1/9)", "equivalent_wavevectors": 4, "frequency_cm-1": 20, "speed_km_per_s": 2.3, "lifetime_ps": 20, "percent_of_heat": 2.1}], "heat_capacity_weighted_anharmonic_linewidth_percent_of_frequency": 6.4, "cubic_forces_at_classical_thermal_displacements_percent_of_harmonic": 25, "four_phonon_percent_of_heat_carrying_phonons_scattering": 15, "tunnelling_percent_of_conductivity": 27}, "structure": {"cell": {"a": 7.088, "b": 9.746, "c": 6.741}, "sites": [["Sr", "4c", 0.0768, 0.25, 0.4768], ["Hf", "4a", 0, 0, 0], ["S", "4c", 0.4823, 0.25, 0.5941], ["S", "8d", 0.1981, 0.548, 0.694]], "relaxed_in": "r²SCAN", "starting_structure": "a calculated one from the Materials Project"}, "ground_state": {"method": "r²SCAN", "program": "dft", "energy_above_hull_meV_per_atom": 7, "magnetic_order": "none"}, "notes_on_the_results": {"notes": ["The conductivity would be 14% higher without four-phonon scattering, and unchanged in the relaxation-time approximation.", "Our own correction for the longest sound waves, which phono3py's mesh samples poorly, gives 12% of the conductivity.", "Tunnelling isn't calculated again for the mean values without four-phonon scattering, with one isotope of each element and in grains, but is held at 0.33 W/(m K).", "By the fitted force constants, the lowest optical mode at Γ is 44 cm⁻¹, moving the atoms mostly along c, with 77% of its kinetic energy on Hf, 13% on S (12% on S2) and 10% on Sr; and the lowest mode of the waves that double the cell, at q = (0, 1/2, 0), is 36 cm⁻¹, moving the atoms mostly along c, with 63% of its kinetic energy on Hf, 19% on S (15% on S2) and 18% on Sr. Under 40 cm⁻¹ the fit can be off by tens of cm⁻¹, and can hide a weak instability.", "At 600 K its phonons are strongly damped. Heat then also shifts their frequencies, which is left out, and can change the value by a third or more.", "A separate calculation of its harmonic spectrum, by frozen waves, found no imaginary mode at its own wavevectors.", "The remaining notes are on the crystal's structure and ground state.", "The crystal lies 7 meV per atom above another structure of this formula, one from OQMD in space group Pnma too but with its atoms arranged differently."]}, "run_times": {"this_property": ["Drawing of randomly displaced supercells: 2 s on 4 vCPUs (AMD EPYC).", "r²SCAN single point, 74 runs: from 13 s (60 atoms, 6 k-points) to 83 s (100 atoms, 12 k-points) on 16 vCPUs, summing to 36 min.", "r²SCAN DFPT permittivity and Born charges with their ground state (20 atoms, 36 k-points, further k-points of its own for the field's response): 2.1 min on 16 vCPUs (AMD EPYC).", "phono3py and FourPhonon, phonon Boltzmann transport with three-phonon scattering and randomly sampled four-phonon processes, after a fit of force constants to given forces (20 atoms, 315 three-phonon q-points): 8.0 min on 16 vCPUs (Intel Xeon).", "Together these used 12 vCPU-hours."]}}